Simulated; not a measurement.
{"formula": "FePd", "space_group": "P4/mmm", "property": "vacancy", "of": {"defect": "Fe vacancy", "charge": 0}, "method": {"name": "r²SCAN supercell, relaxed in a fixed cell", "program": "dft", "known_error": "In 25 pure metals the vacancy's energy was 0.3 eV from the measured one on average and up to 1.1 eV off; no alloy or metallic compound was checked, and of magnetic compounds only two oxides, whose O vacancies were 0.3 and 0.9 eV too high."}, "notes": ["It is in a ferromagnetic supercell of 64 atoms that repeats every 10.7 Å.", "The remaining notes are on the crystal's structure and ground state.", "r²SCAN puts the magnetic metals Cr, Fe and Co too low in energy beside many of their compounds, so one that has been made can seem unstable, most of all where that element is among its competing phases.", "r²SCAN can give a metal moments that are too large, or that the real one lacks, and can choose the wrong order."], "caution": "Some of these results are doubtful; see the notes after them.", "values": {"formation_energy_with_its_atom_put_in_its_element_eV": 1.34, "the_same_with_no_atom_moved_eV": 1.44, "element_as": "ferromagnetic bcc Fe (space group Im-3m)", "change_of_net_moment_muB": -3.0}, "structure": {"cell": {"a": 2.706, "c": 3.738}, "sites": [["Fe", "1a", 0, 0, 0], ["Pd", "1d", 0.5, 0.5, 0.5]], "relaxed_in": "r²SCAN", "starting_structure": "a calculated one from the Materials Project"}, "ground_state": {"method": "r²SCAN", "program": "dft", "energy_above_hull_meV_per_atom": 3, "magnetic_order": "ferromagnetic"}, "notes_on_the_results": {"notes": ["Relaxing moves the nearest atoms: 8 Pd by 0.08 Å inwards on average; 4 Fe by 0.09 Å outwards on average.", "A learned potential (PET-OMat) gave DFT its first guess, and found no other low minimum by pushing the atoms around this vacancy.", "The crystal lies above a mixture that has elemental Fe, so Fe's chemical potential in it may be above the element's, which would raise the energy by as much."]}, "run_times": {"this_property": ["The learned potential PET-OMat, relaxations of a supercell with a vacancy (63 atoms, 1 defect position): 15 s on 16 vCPUs (AMD EPYC).", "r²SCAN relaxation in a fixed cell, 2 runs (16 k-points, spin-polarised): 8.8 min (63 atoms, 5 steps) and 10 min (64 atoms, 4 steps) on 16 vCPUs (Intel Xeon).", "r²SCAN single point, 2 runs (2 atoms, spin-polarised): 5 s (512 k-points) and 27 s (6,144 k-points) on 4 vCPUs (Intel Xeon).", "r²SCAN single point, 2 runs (63 atoms, spin-polarised): 5.7 min (16 k-points) and 25 min (192 k-points) on 16 vCPUs (Intel Xeon).", "Together these used 13 vCPU-hours.", "Its runs, timed or not, include those on the perfect crystal, but not any shared ones behind its element's energy."]}}